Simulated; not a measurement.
{"material": "amorphous Sb₃₄Se₃₇S₂₉", "nominal_atomic_percent": {"S": 29.0, "Sb": 34.0, "Se": 37.0}, "how_its_cells_were_made": "A learned potential (a NEP) cooled 6 melts of about 100 atoms (starting temperature 1200 K) at 0.7 to 2.1 K/ps, under 0.3 GPa, and another, PET-MAD, annealed them. VASP, in r²SCAN+rVV10 without spin, then relaxed each glass's atoms and volume at 0 K. The melts were cooled under a load, which was chosen to bring six trial glasses near their measured densities. So fast a quench leaves more disorder than a real glass has, and the composition may really crystallise or unmix.", "cell": "Number 4 of 6. One cell's values scatter about the glass's.", "atoms_in_the_cell": {"S": 29, "Sb": 34, "Se": 37}, "structure": {"method": "A learned potential's quench, last relaxed in r²SCAN+rVV10 by our DFT code.", "cubic_cell_side_angstrom": 14.189, "positions_angstrom": {"S": [[0.86, 0.52, 12.15], [14.13, 3.22, 13.98], [8.4, 6.99, 12.63], [9.86, 2.52, 9.26], [0.68, 4.88, 5.49], [13.78, 0.77, 6.69], [3.06, 7.55, 4.06], [5.83, 11.0, 11.69], [1.83, 5.19, 9.08], [13.01, 4.28, 10.61], [5.15, 7.31, 7.2], [7.92, 8.81, 5.74], [5.37, 8.12, 13.8], [4.75, 5.6, 11.56], [4.61, 2.41, 2.41], [5.54, 12.59, 5.25], [10.62, 1.27, 5.12], [3.46, 2.97, 13.33], [2.79, 1.54, 9.09], [12.23, 6.04, 13.54], [7.46, 3.17, 4.68], [8.84, 4.21, 3.56], [9.14, 12.4, 5.27], [12.28, 13.55, 13.8], [2.43, 11.74, 3.18], [2.76, 0.6, 4.93], [9.67, 8.77, 9.57], [10.73, 12.99, 8.25], [7.22, 12.0, 8.43]], "Sb": [[11.6, 13.45, 1.98], [4.96, 3.09, 8.67], [9.26, 11.08, 7.34], [10.19, 4.85, 0.3], [5.46, 9.07, 5.47], [8.39, 9.14, 13.94], [0.56, 13.38, 9.61], [4.04, 13.72, 6.9], [6.39, 5.4, 5.66], [2.72, 6.41, 6.31], [10.63, 7.42, 11.5], [14.15, 5.56, 0.89], [8.84, 9.88, 3.62], [12.32, 9.26, 8.37], [12.88, 2.27, 4.94], [3.43, 10.68, 12.26], [8.38, 0.67, 9.81], [11.3, 1.74, 12.6], [0.85, 13.13, 4.5], [5.88, 1.73, 0.46], [12.08, 9.18, 1.86], [4.32, 13.32, 3.26], [2.29, 2.4, 1.28], [11.43, 13.27, 5.9], [5.82, 8.97, 10.29], [13.68, 5.97, 8.84], [13.16, 6.34, 4.58], [7.08, 4.54, 11.72], [1.26, 3.85, 11.98], [7.36, 12.6, 0.5], [1.31, 3.03, 7.77], [4.22, 5.68, 13.93], [0.57, 13.12, 14.13], [3.37, 0.38, 11.88]], "Se": [[13.2, 2.67, 9.03], [5.93, 1.28, 7.09], [3.73, 13.13, 13.97], [0.25, 8.02, 2.03], [1.68, 9.86, 7.89], [9.65, 11.58, 1.12], [10.73, 9.62, 12.83], [8.85, 7.79, 1.92], [0.13, 8.49, 6.7], [13.55, 8.09, 10.38], [11.29, 9.27, 4.38], [11.39, 5.09, 6.09], [0.79, 11.97, 7.29], [9.89, 4.01, 12.04], [2.94, 12.41, 10.19], [7.5, 0.4, 2.11], [7.39, 4.66, 8.13], [13.87, 0.85, 2.84], [2.11, 4.78, 2.25], [12.42, 4.69, 2.69], [9.55, 5.89, 4.77], [6.87, 4.22, 0.14], [9.38, 14.18, 12.08], [4.36, 9.66, 0.83], [1.56, 6.31, 12.92], [6.27, 2.04, 10.89], [10.53, 7.38, 7.97], [3.29, 8.66, 10.48], [4.06, 4.18, 5.81], [10.74, 2.3, 0.85], [5.57, 10.57, 8.13], [5.96, 10.9, 2.18], [8.88, 2.96, 7.29], [13.12, 11.76, 10.89], [0.3, 10.93, 12.61], [5.18, 7.22, 3.49], [13.35, 11.49, 2.29]]}}, "density": {"method": "The volume that VASP's r²SCAN+rVV10 gave after the learned potential's quench.", "known_error": "It was about 4% under the measured density in 32 chalcogenide glasses and films.", "g_per_cm3": 4.65}, "thermal_conductivity": {"method": "Calculated by the harmonic theory of Allen and Feldman, in r²SCAN+rVV10 without spin, by our plane-wave PAW DFT code. That relaxed the cell's atoms again at its volume, to 0.003 eV/Å, and found its force constants by perturbation theory, at 300 eV and Γ. They were interpolated to 4×4×4 wavevectors, with the long-ranged forces of the Born charges. A mode's diffusivity sums its couplings to the others by the heat flux, and we gave that sum's delta function a Gaussian's standard deviation of 0.4 meV, which is four spacings of the lower half of the modes. The modes have Bose–Einstein statistics, and the structure is frozen at every temperature. Anharmonicity, the long free paths of sound waves, any electrons' heat and a film's interfaces are left out.", "known_error": "It usually reads low, and it failed its check on changes. For about 35 chalcogenide glasses and films at room temperature, it gave a median of about 0.75 of the measured value, and 0.6 to 1.15 for eight in ten. Most bulk selenides read about 0.7, as did Ge₂Sb₂Te₅, the best-measured film, while one laboratory's films and two Te-rich glasses mostly read high. It followed the changes among bulk Ge–Ga–Se glasses, but among like tellurides it did worse than assuming none. Other temperatures are unchecked, and many such glasses soften or crystallise below 600 K.", "at_300_k_w_per_m_k": 0.193, "along_x_y_and_z_at_300_k_w_per_m_k": [0.213, 0.185, 0.18], "by_temperature_w_per_m_k": {"100 K": 0.167, "150 K": 0.182, "200 K": 0.188, "250 K": 0.191, "300 K": 0.193, "400 K": 0.195, "500 K": 0.196, "600 K": 0.196}}, "notes_on_the_results": {"remarks": ["1 of the 6 melts showed Bragg peaks at first, and ended amorphous only when cooled again, faster."]}, "run_times": ["r²SCAN+rVV10 relaxation, perturbation theory with a field and Allen–Feldman sums in our DFT code (100 atoms): 961 s on 16 vCPUs (AMD EPYC)."]}